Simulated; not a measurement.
{"property": "binding energies and charge levels of a defect pair", "host": "cuprite Cu₂O", "formula": "Cu2O", "space_group": "Pn-3m", "defect": "a vacancy of Cu next to an interstitial H", "symbol": "v_Cu–H_i", "method": "The defects' values and the gaps are calculated by DFT, and not measured. The main ones are the hybrid HSE06's, with r²SCAN's beside them where those were obtained. The program is the DFT code (and for some runs version 0.2.0), a plane-wave PAW code, at 420 eV, with one mean-value k-point in each supercell. In every functional the cell is held at r²SCAN's lattice, and the host's sites and the distances between them are r²SCAN's. At each charge r²SCAN relaxed many starts in the small cell (sites, bonds made or broken, spins and random moves), and the best of those in the main cell. HSE06 then relaxed the best few at the charges that might be stable, with further starts where a carrier might settle on one atom. Charged cells have Kumagai and Oba's correction (Phys. Rev. B 89, 195205), by our own code, with the static permittivity. Band edges are the perfect crystal's in the same functional, a hybrid's from a coarse mesh plus r²SCAN's change to a fine one, and they aren't shifted to the measured gap. As a check of the size, r²SCAN's lowest structures were relaxed again in the large cell. There is no spin–orbit coupling, dispersion term or vibrational energy. Each run's spin is collinear and fixed. Open shells with no net spin were tried only on dangling bonds in a covalent crystal, or where some moments had turned over by themselves. Holes on separate anions were mostly tried only with parallel spins, so their net spin is undecided.", "known_error": "Against 60 measured levels of pairs, most of them in Si and none a deep one in an oxide, this method's HSE06 missed by 0.09 eV on average and by at most 0.42, so close levels or spins may be in the wrong order, and 14 of the 60 came out metastable or at or beyond a band's edge. Against 18 measured binding energies HSE06 missed by 0.21 eV on average and by at most 0.74, nearly always binding too strongly. Other functionals' values weren't checked against measurements. Levels in wide-gap oxides and nitrides are probably less sure, since they move with the share of exact exchange. The large cell moved about 95% of r²SCAN's levels and bindings by 0.09 eV or less, though it tends to move a layered host's further. Searching 61 defects again, with three times the random moves, found a lower state in HSE06 for 5 of them, by 0.2 to 0.5 eV, and at 7 of 183 stable charges.", "definitions": "The two parts are nearest neighbours of their kinds of site, and an interstitial lies beside its partner or on an atom beside it. A binding energy is the separate parts' energy less the pair's, so it's positive where they attract. At a fixed charge the parts share it in the cheapest way that their counted states allow, which may leave a hole (h⁺) or an electron (e⁻) to the crystal. At a given Fermi level each has its own stable charge, and electrons come and go at that level. A neutral defect is the lowest of its neutral state and its charged ones with their carriers given to the crystal, at the band's edge or self-trapped. Each charge has the lowest sites, shape and spin that were found for it, so a level may join states on unlike sites. Levels are thermodynamic. Stable charges, structures and unlabelled values are HSE06's. A level at or just beyond an edge is of a localised state, and may lie inside the real gap, above all where HSE06's is too narrow. Another functional's values are for the same charges, from its own valence band, and may lie outside its own gap. They're left out where no such state was obtained in it, or its lowest isn't counted. A state isn't counted if a carrier has over 30% of its weight spread on the far half of the atoms, so shallow, hydrogen-like levels are missing, and such a donor or acceptor shows as charged across the gap. Nor is one in which the host breaks down at an extreme charge, by joining its anions with more holes than the parts bring or by further atoms leaving their sites, though most that have a milder charge's shape do count, as do most pairs with v_O at +2. Such states weren't searched in full. A state's energy is its cell's less the perfect cell's, with its electrons exchanged at the valence band's top and no reservoir for its atoms. Its nearest atoms are in Å from its middle. An atom's moment is the spin in its share of the cell, which can be a neighbour's dangling bond's. A small v is a vacancy.", "notes_with_values_in_HSE06_unless_they_name_another_method": ["Some of these results are doubtful; see the notes after them."], "band_gap_eV": {"HSE06": 2.03, "r2SCAN": 0.79}, "binding_energies": {"at_fixed_charge": [{"reaction": "v_Cu(-1) + H_i(+1) → v_Cu–H_i(0)", "binding_eV": {"HSE06": 2.63, "r2SCAN": 1.93, "r2SCAN_in_the_large_cell": 1.95}}], "by_fermi_level_in_HSE06": [{"fermi_level": "the valence band's top", "reaction": "v_Cu(0) + H_i(+1) + e⁻ → v_Cu–H_i(0)", "binding_eV": {"HSE06": 2.32}}, {"fermi_level": "mid-gap", "reaction": "v_Cu(-1) + H_i(0) → v_Cu–H_i(0) + e⁻", "binding_eV": {"HSE06": 2.31}}, {"fermi_level": "the conduction band's bottom", "reaction": "v_Cu(-1) + H_i(-1) → v_Cu–H_i(0) + 2 e⁻", "binding_eV": {"HSE06": 0.82}}], "between_neutral_defects_in_HSE06": {"binding_eV": {"HSE06": 3.01}, "with_their_carriers_in_the_crystal": []}}, "stable_charges_in_HSE06": [0], "charge_transition_levels": [], "parts_alone": {"v_Cu": {"stable_charges_in_HSE06": [0, -1], "charge_transition_levels": [{"transition": "(0/-1)", "above_valence_band_eV": {"HSE06": 0.32}, "below_conduction_band_in_HSE06_eV": 1.71}]}, "H_i": {"stable_charges_in_HSE06": [1, 0, -1], "charge_transition_levels": [{"transition": "(+1/0)", "above_valence_band_eV": {"HSE06": 0.7, "r2SCAN": 0.11, "r2SCAN_in_the_large_cell": 0.11}, "below_conduction_band_in_HSE06_eV": 1.33}, {"transition": "(0/-1)", "above_valence_band_eV": {"HSE06": 1.55, "r2SCAN": 0.84, "r2SCAN_in_the_large_cell": 0.87}, "below_conduction_band_in_HSE06_eV": 0.48}]}}, "states": [{"method": "HSE06", "charge": 0, "stable_for_fermi_levels_eV": [0.0, 2.03], "net_spin_μB": 0, "structure": "One H lies between the sites, with 1 O at 1.01 Å. A 2-fold site of Cu is empty, 0.35 Å from the H.", "energy_eV": {"HSE06": 6607.822}, "of_which_Kumagai_Oba_correction_eV": 0, "nearest_atoms": ["H -0.10 0.10 -0.10", "O -0.68 0.68 -0.69", "O 0.85 -0.85 0.85", "Cu -1.86 -0.23 -1.86", "Cu 0.22 1.86 -1.86", "Cu -1.86 1.86 0.22"]}], "search": {"charges_tried": [-2, -1, 0, 1], "r2SCAN_relaxations_in_the_small_cell": 277, "r2SCAN_relaxations_in_the_main_cell": 15, "HSE06_relaxations": 2}, "host_crystal": {"lattice": "relaxed in r²SCAN", "primitive_cell_Å": ["4.2457 0.0000 0.0000", "0.0000 4.2457 0.0000", "0.0000 0.0000 4.2457"], "atoms_Å": ["Cu 0.0000 0.0000 0.0000", "Cu 0.0000 2.1228 2.1228", "Cu 2.1228 2.1228 0.0000", "Cu 2.1228 0.0000 2.1228", "O 1.0614 1.0614 1.0614", "O 3.1842 3.1842 3.1842"], "static_permittivity_in_r2SCAN_xx_yy_zz": [9.2, 9.2, 9.2], "supercells": {"small": {"atoms": 72, "nearest_image_Å": 10.4}, "main": {"atoms": 120, "nearest_image_Å": 12.7, "matrix": [[-2, 1, 2], [2, -2, 1], [2, 1, 2]], "k_point": [0.23, -0.23, 0.25]}, "large": {"atoms": 240, "nearest_image_Å": 15.9}}}, "notes_on_the_results": {"notes_with_values_in_HSE06_unless_they_name_another_method": ["v_Cu(0) has more of the host's atoms off their sites than at -1, so its further carriers may be held by the rearranged host as much as by the defect.", "H_i(-1) has more of the host's atoms off their sites than at +1, so its further carriers may be held by the rearranged host as much as by the defect."]}, "run_times": ["search of many r²SCAN relaxations, four at a time, in the small cell, 7 runs (71 to 73 atoms): 1,041 to 2,668 s each on 16 vCPUs (AMD EPYC).", "r²SCAN relaxation, in the main cell, 16 runs: 57 to 196 s each on 8 vCPUs (AMD EPYC).", "HSE06 band edges, in the primitive cell (6 atoms): 10 s on 32 vCPUs (AMD EPYC).", "r²SCAN band edges, in the primitive cell, 2 runs (6 atoms): 4 to 7 s each on 32 vCPUs (AMD EPYC).", "HSE06 relaxation, in the main cell, 3 runs: 5 to 9 s each on one H100.", "r²SCAN relaxation, in the large cell, 2 runs: 5 to 6 s each on one H100."]}